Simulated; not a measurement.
{"material": "amorphous Al₆₀Hf₂₈Si₁₂ oxynitride with 30% N", "nominal_atomic_percent": {"Al": 24.21, "Hf": 11.3, "N": 17.89, "O": 41.75, "Si": 4.84}, "how_its_cells_were_made": "The learned potential PET-MAD-S 1.6 cooled 6 melts of about 100 atoms (starting temperature 3800 to 4500 K) at 84 to 99 K/ps, with its pressure corrected to DFT's, to 45% of their starting temperature, and then to 300 K in a few ps. VASP, in r²SCAN+rVV10 without spin, then relaxed each glass's atoms and volume at 0 K. Springs kept the hot anions from pairing. So fast a quench leaves more disorder than a real glass has, and the composition may really crystallise or unmix.", "cell": "Number 6 of 6. One cell's values scatter about the glass's.", "atoms_in_the_cell": {"Al": 24, "Hf": 11, "N": 18, "O": 41, "Si": 5}, "structure": {"method": "A learned potential's quench, last relaxed in r²SCAN+rVV10 by our DFT code.", "cubic_cell_side_angstrom": 10.471, "positions_angstrom": {"Al": [[7.6, 3.18, 7.64], [8.11, 2.86, 0.67], [7.22, 6.33, 7.33], [2.36, 1.8, 6.01], [5.66, 2.35, 9.43], [4.21, 6.9, 8.68], [5.89, 0.47, 1.3], [5.75, 3.12, 2.82], [2.11, 6.35, 7.07], [1.89, 8.79, 9.38], [3.04, 8.96, 4.88], [6.31, 8.93, 6.78], [1.38, 3.05, 3.45], [4.73, 0.47, 5.72], [6.19, 9.36, 3.82], [1.9, 9.56, 1.87], [4.59, 7.1, 5.87], [7.43, 6.94, 2.46], [5.21, 4.77, 0.79], [1.96, 6.55, 10.39], [4.39, 10.09, 8.93], [3.35, 2.07, 1.15], [8.11, 6.0, 0.11], [9.64, 8.49, 0.66]], "Hf": [[9.09, 8.36, 8.18], [0.46, 3.9, 0.85], [9.33, 0.34, 6.53], [4.8, 7.88, 1.04], [9.55, 0.79, 2.64], [2.87, 4.01, 9.03], [1.19, 1.27, 8.73], [4.91, 3.92, 6.28], [9.29, 8.14, 4.89], [10.22, 3.47, 6.08], [7.75, 0.4, 9.48]], "N": [[0.96, 5.08, 9.57], [6.35, 0.49, 4.81], [8.68, 6.25, 8.76], [5.58, 7.21, 7.45], [7.54, 2.54, 9.39], [8.35, 2.16, 6.2], [6.98, 4.72, 6.58], [5.01, 8.71, 5.09], [4.34, 3.29, 10.32], [2.39, 7.26, 8.61], [6.38, 3.34, 4.53], [3.58, 5.14, 7.44], [7.72, 9.9, 7.62], [8.01, 7.63, 6.35], [5.66, 9.32, 2.05], [5.59, 0.58, 9.93], [2.55, 10.35, 8.84], [6.38, 6.34, 0.88]], "O": [[2.93, 0.12, 5.58], [5.68, 2.77, 7.71], [4.09, 2.23, 5.58], [9.07, 4.47, 4.94], [0.02, 9.61, 1.7], [10.31, 8.89, 6.68], [2.31, 5.45, 3.78], [5.05, 10.2, 7.31], [3.81, 5.89, 10.34], [0.59, 1.46, 6.63], [2.64, 0.5, 1.24], [7.66, 0.9, 1.16], [0.47, 5.54, 6.98], [2.42, 8.28, 0.63], [2.51, 2.53, 7.7], [2.8, 7.44, 5.85], [9.8, 0.48, 8.71], [0.64, 1.49, 3.49], [2.26, 3.21, 1.98], [0.21, 4.33, 2.95], [9.78, 2.24, 1.14], [8.23, 1.98, 3.48], [2.16, 8.96, 3.44], [4.67, 8.44, 9.58], [9.52, 3.78, 7.97], [4.9, 1.72, 2.16], [8.31, 9.01, 10.11], [4.1, 7.0, 2.68], [6.65, 3.62, 1.4], [8.97, 4.49, 0.45], [9.32, 10.16, 4.6], [1.61, 3.25, 5.18], [8.89, 7.06, 1.37], [7.23, 5.8, 3.76], [0.2, 8.24, 9.71], [1.6, 2.62, 10.12], [1.17, 6.03, 1.46], [4.64, 5.59, 4.89], [7.72, 8.37, 3.51], [4.56, 4.47, 2.53], [0.01, 6.87, 3.89]], "Si": [[7.45, 4.68, 4.89], [7.31, 1.87, 4.81], [3.88, 5.65, 3.44], [10.13, 5.25, 8.46], [0.88, 5.84, 3.06]]}}, "density": {"method": "The volume that VASP's r²SCAN+rVV10 gave after the learned potential's quench.", "known_error": "It was 4% from the measured density (root mean square) in 45 oxide glasses and dense films.", "g_per_cm3": 5.29}, "thermal_conductivity": {"method": "Calculated by the harmonic theory of Allen and Feldman, in r²SCAN+rVV10 without spin, by our plane-wave PAW DFT code. That relaxed the cell's atoms again at its volume, to 0.003 eV/Å, and found its force constants by perturbation theory, at 500 eV and Γ. They were interpolated to 4×4×4 wavevectors, with the long-ranged forces of the Born charges. A mode's diffusivity sums its couplings to the others by the heat flux, and we gave that sum's delta function a Gaussian's standard deviation of 1.4 meV, which is four spacings of the lower half of the modes. The modes have Bose–Einstein statistics, and the structure is frozen at every temperature. Anharmonicity, the long free paths of sound waves, any electrons' heat and a film's interfaces are left out.", "known_error": "It usually reads low, and it failed its check on films. For about 55 bulk oxide glasses at room temperature, it gave a median 0.8 of the measured value, and 0.65 to 1.1 for eight in ten. About a quarter of those were measured as diffusivities, which we multiplied by our own heat capacities. For 19 oxide and nitride films the median was 0.8 too, but that range was 0.5 to 1.6, and it predicted the changes between one laboratory's films no better than assuming none. In–Zn and In–Ga–Zn oxides read 0.45 to 0.75, and no oxide of Hf or Zr could be checked. Other temperatures are nearly unchecked, and the cold values can be much lower still, as Si₃N₄'s was at 100 K.", "at_300_k_w_per_m_k": 0.912, "along_x_y_and_z_at_300_k_w_per_m_k": [0.84, 0.953, 0.942], "by_temperature_w_per_m_k": {"100 K": 0.357, "150 K": 0.552, "200 K": 0.707, "250 K": 0.825, "300 K": 0.912, "400 K": 1.03, "500 K": 1.09, "600 K": 1.13}}, "dielectric_response": {"method": "Perturbation theory in r²SCAN+rVV10 by our DFT code, on a shifted 2×2×2 mesh, with the ions' part from the harmonic modes at Γ. One soft mode can dominate that part in a cell.", "known_error": "These weren't themselves checked against measurements. In 356 oxide cells both constants were a median 2% above those of a method in VASP, whose static constant erred by about 25% against measured oxides. That one was 1.6 to 1.8 times too high for five of nine films with much La or Zr, and only 0.4 to 0.6 of the four highest measured constants, those of Nb₂O₅, SrTa₂O₆, LaLuO₃ and a bismuth borate.", "electronic_dielectric_constant": 3.8, "static_dielectric_constant": 11.4, "mean_born_charges_e": {"Al": 2.79, "Hf": 4.38, "N": -2.49, "O": -2.13, "Si": 3.43}}, "run_times": ["r²SCAN+rVV10 relaxation, perturbation theory with a field and Allen–Feldman sums in our DFT code (99 atoms): 429 s on 16 vCPUs (AMD EPYC)."]}